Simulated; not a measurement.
{"formula": "C22H30O4S2Si2", "space_group": "P-1", "property": "relaxed structure and formation energy", "method": {"name": "r²SCAN+rVV10", "program": "dft", "known_error": "On molecular and organic crystals with hydrogen in our tests, none with a Hubbard U, it put 14 formation energies 0.1 eV per atom below their measured enthalpies, and made volumes 5% too small, on average. Its competing phases and elements may have used any of our builds. Put on one zero, their energies agreed within 0.13 meV per atom in nine of ten, but about one magnetic run in fifty ended in another state."}, "notes": ["The hull is built from a list of measured and predicted phases of these elements, in the same method. Most of those were relaxed by a learned potential and then loosely by DFT, which in a few left the potential's cell as it was.", "The formation energy leaves out zero-point energy, which matters with so much hydrogen.", "The cohesive energy is relative to free atoms, and not to free molecules.", "An organic compound can lie far above the hull and still keep, since its bonds change only over high barriers.", "The groups are judged by their atoms' distances, and leave out bonds to metals.", "A label such as H1 counts that element's sites, in the structure's order.", "Our list of phases has no other structure of this formula, so none was compared.", "In a crystal of molecules, the gap in r²SCAN+rVV10 was typically 35 to 45% narrower than by G₀W₀ in our tests."], "caution": "Some of these results are doubtful; see the notes after them.", "values": {"formation_energy_eV_per_atom": -0.135, "energy_above_hull_meV_per_atom": 332, "cohesive_energy_eV_per_atom": 4.58, "band_gap_eV": 2.57, "gap_is_direct": true, "least_direct_gap_eV": 2.57, "density_g_per_cm3": 1.35, "volume_Å3_per_atom": 9.81, "magnetic_order": "none", "covalent_groups_of_non_metals_per_formula_unit": {"C22H30O4S2Si2": 1}, "dimensions_of_bonding": 0, "is_polar": false, "nearest_neighbours_Å": {"H–C": 1.08, "C–C": 1.22, "O–S": 1.45, "Si–C": 1.85}, "neighbours": {"H1, H2, H3, H4, H5, H6, H7, H8, H9, H10, H11, H12, H13, H14 and H15": "1 C at 1.08 to 1.09 Å", "Si": "4 C (1 at 1.85, 2 at 1.86 and 1 at 1.87 Å) [SiC₄ tetrahedron, angles 105 to 114°]", "C1, C6 and C11": "1 H at 1.08 to 1.09 Å and 2 C at 1.35 to 1.40 Å (C–C–C 120 to 131°)", "C2, C4 and C7": "3 H at 1.09 Å and 1 Si at 1.86 to 1.87 Å", "C3": "3 C (2 at 1.40 and 1 at 1.47 Å)", "C5": "1 C at 1.22 Å and 1 Si at 1.85 Å (C–C–Si 169°)", "C8": "3 H at 1.09 Å and 1 S at 1.76 Å", "C9": "2 C at 1.22 and 1.40 Å (170° apart)", "C10": "2 C at 1.35 and 1.47 Å (122° apart) and 1 S at 1.79 Å", "O1 and O2": "1 S at 1.45 Å", "S": "2 O at 1.45 Å (118° apart) and 2 C at 1.76 and 1.79 Å"}, "lowest_mixture_of_other_formulas": [{"formula": "CH4", "space_group": "I-43m", "share_of_atoms": 0.625, "formation_energy_eV_per_atom": -0.258, "structure_is_from": "the Materials Project"}, {"formula": "C", "share_of_atoms": 0.242}, {"formula": "SiO2", "space_group": "P3_221", "share_of_atoms": 0.1, "formation_energy_eV_per_atom": -3.055, "structure_is_from": "the Materials Project"}, {"formula": "S", "share_of_atoms": 0.033}], "energy_above_that_mixture_meV_per_atom": 332}, "structure": {"cell": {"a": 5.631, "b": 9.516, "c": 11.12, "alpha": 86.59, "beta": 82.04, "gamma": 86.68}, "sites": [["H", "2i", -0.083, 0.1806, 0.175], ["H", "2i", 0.0771, 0.0313, 0.7101], ["H", "2i", 0.0262, 0.3425, 0.4616], ["H", "2i", 0.1876, 0.5019, 0.0345], ["H", "2i", 0.0787, 0.8383, 0.1307], ["H", "2i", 0.2597, 0.6795, 0.8847], ["H", "2i", 0.3357, 0.7427, 0.7337], ["H", "2i", 0.2895, 0.4253, 0.3957], ["H", "2i", 0.2497, 0.2469, 0.367], ["H", "2i", 0.4063, 0.4975, 0.1356], ["H", "2i", 0.3295, 0.3399, 0.0776], ["H", "2i", 0.3818, 0.9125, 0.5691], ["H", "2i", 0.3414, 0.7222, 0.1001], ["H", "2i", 0.4338, 0.7043, 0.471], ["H", "2i", 0.3032, 0.8782, 0.0046], ["Si", "2i", 0.0196, 0.4082, 0.2408], ["C", "2i", 0.0396, 0.0165, 0.619], ["C", "2i", 0.1847, 0.7208, 0.8036], ["C", "2i", 0.1767, 0.9307, 0.4188], ["C", "2i", 0.158, 0.3505, 0.38], ["C", "2i", 0.1744, 0.4331, 0.7216], ["C", "2i", 0.2127, 0.949, 0.539], ["C", "2i", 0.2577, 0.4422, 0.1099], ["C", "2i", 0.2698, 0.8308, 0.0968], ["C", "2i", 0.328, 0.3444, 0.684], ["C", "2i", 0.3624, 0.856, 0.3375], ["C", "2i", 0.4876, 0.7405, 0.3767], ["O", "2i", 0.3156, 0.0987, 0.8544], ["O", "2i", 0.3383, 0.0733, 0.1829], ["S", "2i", 0.4308, 0.9284, 0.1849]], "relaxed_in": "r²SCAN+rVV10", "before_relaxation": {"source": "a measured one from the Crystallography Open Database", "space_group": "P-1", "cell": {"a": 5.73, "b": 10.296, "c": 10.98, "alpha": 85.94, "beta": 79.72, "gamma": 80.12}, "sites": [["H", "2i", 0.0212, 0.1921, 0.1348], ["H", "2i", 0.0517, 0.0404, 0.7008], ["H", "2i", 0.0679, 0.2812, 0.4327], ["H", "2i", 0.1651, 0.5145, 0.0621], ["H", "2i", 0.1729, 0.8648, 0.1141], ["H", "2i", 0.1784, 0.6944, 0.9003], ["H", "2i", 0.2194, 0.7717, 0.7721], ["H", "2i", 0.2536, 0.379, 0.3991], ["H", "2i", 0.3076, 0.2404, 0.3403], ["H", "2i", 0.3419, 0.5057, 0.1572], ["H", "2i", 0.3568, 0.3875, 0.0721], ["H", "2i", 0.3573, 0.91, 0.5712], ["H", "2i", 0.3631, 0.7354, 0.1026], ["H", "2i", 0.3845, 0.6875, 0.4731], ["H", "2i", 0.4016, 0.8564, 0.0107], ["Si", "2i", 0.0333, 0.3838, 0.2366], ["C", "2i", 0.0302, 0.0243, 0.6188], ["C", "2i", 0.1021, 0.7371, 0.8337], ["C", "2i", 0.1833, 0.9208, 0.4233], ["C", "2i", 0.1838, 0.3125, 0.368], ["C", "2i", 0.209, 0.4817, 0.7042], ["C", "2i", 0.2107, 0.9466, 0.5419], ["C", "2i", 0.2504, 0.4566, 0.1177], ["C", "2i", 0.341, 0.8299, 0.0944], ["C", "2i", 0.3573, 0.3901, 0.6668], ["C", "2i", 0.3757, 0.8307, 0.3463], ["C", "2i", 0.4591, 0.71, 0.3906], ["O", "2i", 0.2553, 0.1674, 0.8339], ["O", "2i", 0.4377, 0.0318, 0.1939], ["S", "2i", 0.4961, 0.8903, 0.1955]]}}, "measured": ["Measured at 100 K: a = 5.730 Å, b = 10.296 Å, c = 10.980 Å, α = 85.94°, β = 79.72° and γ = 80.12° (Lumpi et al., IUCrJ, 2015; COD 1556740). The relaxed volume is 6.2% smaller. In the measured cell, the relaxed fractional coordinates put the farthest atom 0.77 Å from its measured place."], "notes_on_the_results": {"notes": ["DFT reaches this structure both by itself and after a learned potential has taken the relaxation's first steps. No distortion of lower symmetry was looked for, except any that an order of spins or orbitals brings, so the crystal may be unstable against one.", "The crystal's relaxation moved far from the starting structure.", "Its volume ends 6% smaller and its cell's b ends 8% shorter than in the measured structure from which it began. The calculation leaves out thermal and zero-point expansion.", "The strongest bonds, judged by their lengths, form separate H₃₀Si₂C₂₂O₄S₂ groups, and the shortest contact between those is H–H at 2.17 Å. Between atoms other than H it is C–O at 3.30 Å.", "The formation energy is relative to H₂ molecules, diamond Si, graphite, O₂ molecules and orthorhombic S₈.", "No moments survive from a start with parallel spins.", "The band gap is direct, at the zone-boundary point k = (0.5, 0, 0). Here k is in the reciprocal axes of the conventional cell."]}, "run_times": {"relaxation_and_ground_state": ["The learned potential PET-MAD, first guess at the structure, which DFT may not use (60 atoms): 56 s on 4 vCPUs (AMD EPYC).", "r²SCAN+rVV10 single point, 2 runs (60 atoms, 16 k-points, spin-polarised): 10 to 29 s each on 16 vCPUs.", "r²SCAN+rVV10 relaxation, 6 runs (60 atoms): from 12 s (16 k-points, 2 steps) to 29 s (16 k-points, 17 steps) on 16 vCPUs, summing to 1.9 min.", "r²SCAN+rVV10 single point with band energies, 2 runs (60 atoms, 16 k-points): 9 s (bands at 14 k-points) and 16 s (bands at 74 k-points) on 16 vCPUs (AMD EPYC).", "Together these used 51 vCPU-minutes."]}}